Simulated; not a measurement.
{"reaction": "ZrEt4 + NH3 → ZrEt3(NH2) + C2H6", "what": "Exchange of Et in tetraethylzirconium with NH3, in the gas", "ligands": {"Et": "ethyl", "NH2": "amido"}, "about": "Each species is calculated as one uncharged molecule in vacuum, in its lowest form found, whatever its form in a real solid, liquid or vapour. Molecules are chosen to fill series, and some have never been made.", "series": ["Exchange of Et in MEt4 with NH3, in the gas", "Exchange of X in ZrX4 with NH3, in the gas", "Exchange of Et in ZrEt4 with a co-reactant, in the gas"], "method": {"program": "The DFT code, in Gaussian basis sets, with all electrons and scalar relativity (X2C).", "structures": "Shapes, conformers and spins were searched with the learned potential OrbMol-v2. The lowest few of each spin were then relaxed in PBE0-D3(BJ), which also gave the harmonic vibrations. That used x2c-TZVPPall on C and H, and the energies' basis on other atoms.", "energies": "Single points on those structures, each with a search for lower electronic states, in x2c-TZVPPall (quadruple zeta from K on) with added diffuse functions, and with no counterpoise correction. Open shells are unrestricted, and so is a singlet where that lowers it. Each species has the spin that is lowest in ωB97M-V, which is the main method. ωB97M(2) is a double hybrid.", "CCSD(T)": "On restricted Hartree–Fock orbitals, in x2c-TZVPPall, plus MP2's change on going to x2c-QZVPPall with added diffuse functions. Hf to Hg instead have cc-pwCVTZ-PP and cc-pwCVQZ-PP, with core potentials. The valence is correlated, with any shells just under it, and the rest is frozen. It isn't extrapolated to a complete basis.", "thermal_terms": "An ideal gas at 1 bar, of rigid rotors with PBE0-D3(BJ)'s unscaled harmonic vibrations. The entropy of modes under about 100 cm⁻¹ is damped by Grimme's formula. Only one conformer counts, so entropies and free energies of floppy molecules are rough. All the methods share these terms, and the spin–orbit shift.", "charges_and_bond_orders": "Intrinsic charges and spin populations come from the DFT code's own form of intrinsic atomic orbitals, and bond orders are Wiberg–Mayer indices in similar orbitals.", "spin_orbit_coupling": "Its shift is that of self-consistent two-component PBE0, in a triple-zeta basis with spin–orbit core potentials on heavy atoms. A light degenerate radical has its first-order lowering instead, and a free F, Cl or Br atom has its hydride's shift plus that lowering (an atom's from the DFT code's built-in PBE atom)."}, "check_against_measurements": "This reaction counts as unchecked, as the check had too few cases like it. On 30 measured exchange enthalpies (nearly all the mean, per ligand, of replacing all of a centre's halides, methyls or hydrides with HF or water), ωB97M-V is off by a mean of 5 kJ/mol (11%), and passes the marks that were set beforehand.", "check_of_the_search": "Of 139 random reactions that were searched again, with 2.5 times the effort and other random starts, 0 of 263 species and 2 of 32 saddles came out over 4 kJ/mol lower. The largest fall in a barrier was 41 kJ/mol (13%). The reaction enthalpies moved by a mean of 0.1 kJ/mol (0.04%). That leaves out 1 whose repeat hadn't ended.", "products_less_reactants": {"enthalpy_at_298_K_kJ_per_mol": {"ωB97M-V": -123.1, "PBE0-D3(BJ)": -117.7, "r²SCAN-D4": -121.4, "ωB97M(2)": -125.4, "CCSD(T)": -123.1}, "agreement": "The 5 values agree on its sign. They span 8 kJ/mol, or 6% of ωB97M-V's.", "its_parts_kJ_per_mol": {"ωB97M-V electronic energy": -124.3, "spin–orbit shift": 0.0, "PBE0-D3(BJ) zero-point energy": 3.6, "heating to 298 K": -2.5}, "PBE0-D3(BJ)_entropy_at_298_K_J_per_mol_K": 4, "ωB97M-V_Gibbs_energy_at_1_bar_kJ_per_mol": {"298 K": -124, "500 K": -126, "700 K": -128}, "D3(BJ)_dispersion's_part_of_PBE0's_value_kJ_per_mol": 6.4}, "barrier": {"path": "One step, in the reactant's spin, in which one molecule of the co-reactant binds to the centre, and passes a hydrogen to the leaving ligand's donor atom. No other mechanism was searched, and one may be faster. Any complex of the two reactants isn't calculated here. Where a Lewis acid meets a base such as NH3 or H2O, the barrier from their complex can be higher by 100 kJ/mol or more.", "search": "It's the lowest found in 40 tries with the learned potential OrbMol-v2, refined in PBE0-D3(BJ). Only the potential's own saddle, which lies close by, was followed downhill to both sides.", "check_against_measurements": "This kind of step is unchecked, as the check had no such case. A check on 9 measured activation energies (of β-hydride elimination from alkyls of B, Al and Ga, and of the decay of SiH4, Si2H6 and GeH4) missed its marks, as only 5 gave a saddle in PBE0. With ωB97M-V added for such saddles, 9 of the same cases give one, and ωB97M-V is off by a mean of 10 kJ/mol (6.3%), and most on Si2H6, whose saddle lies under its products. Its changes between like molecules are 83% off, and too few are clear for a verdict.", "from_the_separate_reactants_to_the_saddle_without_tunnelling": {"enthalpy_at_298_K_kJ_per_mol": {"ωB97M-V": 15.8, "PBE0-D3(BJ)": 10.1, "r²SCAN-D4": 5.6, "ωB97M(2)": 14.9, "CCSD(T)": 14.4}, "agreement": "The 5 values agree on its sign. They span 10 kJ/mol, or 65% of ωB97M-V's.", "its_parts_kJ_per_mol": {"ωB97M-V electronic energy": 21.5, "spin–orbit shift": 0.1, "PBE0-D3(BJ) zero-point energy": 1.7, "heating to 298 K": -7.4}, "PBE0-D3(BJ)_entropy_at_298_K_J_per_mol_K": -185, "ωB97M-V_Gibbs_energy_at_1_bar_kJ_per_mol": {"298 K": 71, "500 K": 106, "700 K": 140}, "D3(BJ)_dispersion's_part_of_PBE0's_value_kJ_per_mol": -16.6}, "saddle_in_PBE0-D3(BJ)": {"imaginary_wavenumber_cm⁻¹": 1324, "breaking": [{"bond": "N–H", "length_Å": 1.306, "order": 0.43}, {"bond": "Zr–C", "length_Å": 2.5, "order": 0.39}], "forming": [{"bond": "C–H", "length_Å": 1.421, "order": 0.39}, {"bond": "Zr–N", "length_Å": 2.23, "order": 0.54}], "moving_hydrogen's_intrinsic_charge_e": 0.25, "centre's_intrinsic_charge_e": 1.39, "atoms_Å": "Zr 0.000 0.000 0.000; C -2.419 0.796 0.817; C -1.940 0.915 -0.618; H -3.273 0.131 0.937; H -1.652 0.361 1.516; H -2.647 1.756 1.281; H -1.893 1.949 -0.960; H -2.540 0.336 -1.318; C 2.319 1.143 1.595; C 0.815 0.996 1.833; H 2.802 1.829 2.298; H 2.834 0.182 1.686; H 2.548 1.533 0.594; H 0.346 1.988 1.907; H 0.619 0.494 2.786; C 0.197 1.098 -3.318; C 0.888 1.255 -1.972; H -0.872 0.918 -3.195; H 0.310 1.978 -3.958; H 0.606 0.246 -3.869; H 1.938 1.546 -2.111; H 0.446 2.093 -1.414; C -0.388 -2.572 1.509; C -0.974 -2.010 0.214; H -0.776 -3.564 1.761; H 0.702 -2.666 1.453; H -0.608 -1.931 2.371; H -2.064 -1.943 0.283; H -0.751 -2.673 -0.629; N 1.660 -1.137 -0.961; H 1.327 -0.041 -1.587; H 1.497 -2.017 -1.427; H 2.639 -1.057 -0.726"}}, "rates": {"method": "Transition-state theory for this one path, with no tunnelling or recrossing, for a free precursor molecule in 100 Pa of the co-reactant. It's capped where the step or its reverse would outrun the collisions of hard spheres 5 Å across. Where the two bind by over about 90 kJ/mol, most of the precursor can be held as their complex, and reacts more slowly than this. It's the forward rate alone, in the high-pressure limit, so a small molecule at a reactor's pressure can be far slower, and a surface far faster. The rates aren't checked against measurements, and an error of 10 kJ/mol changes one 8-fold at 300 °C. The methods share their entropies, whose error can be tenfold too, and isn't in the spread.", "200 °C": {"log10_of_the_rate_per_s": {"ωB97M-V": -1.2, "PBE0-D3(BJ)": -0.6, "r²SCAN-D4": -0.1, "ωB97M(2)": -1.1, "CCSD(T)": -1.1}, "spread_across_methods_in_powers_of_ten": 1.1, "in_ωB97M-V": {"set_by": "the saddle", "ΔH_kJ_per_mol": 16, "log10_of_the_prefactor_of_exp(−ΔH/RT)_per_s": 0.6}}, "300 °C": {"log10_of_the_rate_per_s": {"ωB97M-V": -0.7, "PBE0-D3(BJ)": -0.2, "r²SCAN-D4": 0.2, "ωB97M(2)": -0.7, "CCSD(T)": -0.6}, "spread_across_methods_in_powers_of_ten": 0.9, "in_ωB97M-V": {"set_by": "the saddle", "ΔH_kJ_per_mol": 17, "log10_of_the_prefactor_of_exp(−ΔH/RT)_per_s": 0.8}}, "400 °C": {"log10_of_the_rate_per_s": {"ωB97M-V": -0.4, "PBE0-D3(BJ)": 0.1, "r²SCAN-D4": 0.4, "ωB97M(2)": -0.3, "CCSD(T)": -0.3}, "spread_across_methods_in_powers_of_ten": 0.8, "in_ωB97M-V": {"set_by": "the saddle", "ΔH_kJ_per_mol": 18, "log10_of_the_prefactor_of_exp(−ΔH/RT)_per_s": 1.0}}}, "species": [{"species": "ZrEt4", "name": "tetraethylzirconium", "formula": "C8H20Zr", "spin": "singlet", "starts_relaxed": {"by the learned potential": 32, "by DFT, until clearly higher": 3}, "in_PBE0-D3(BJ)": {"bonds_to_the_centre": [{"ligand": "Et", "count": 4, "distances_Å": {"Zr–C": 2.226}, "bond_order": 0.85, "relaxed_force_constant_N_per_m": 173, "ligand's_intrinsic_charge_e": -0.37}], "angles_degrees": {"C–Zr–C": [107, 110, 111]}, "centre's_charge_e": {"intrinsic": 1.46, "Bader": 2.18}, "dipole_moment_D": 0.13, "highest_filled_level_eV": -6.7, "orbital_gap_eV": 5.97, "zero_point_energy_kJ_per_mol": 660.4, "entropy_at_298_K_J_per_mol_K": 563, "strongest_harmonic_infrared_bands_[cm⁻¹,km/mol]": [[517, 74], [3014, 88], [3019, 99], [3072, 141], [3092, 122]], "atoms_Å": "Zr 0.000 0.000 0.000; C -2.932 0.388 1.115; C -2.007 0.963 0.045; H -3.157 -0.667 0.933; H -2.485 0.448 2.113; H -3.892 0.910 1.174; H -1.836 2.035 0.226; H -2.469 0.894 -0.949; C 0.646 1.942 2.470; C 1.296 0.909 1.552; H 1.312 2.277 3.271; H 0.340 2.834 1.917; H -0.253 1.549 2.954; H 1.650 0.045 2.138; H 2.192 1.325 1.071; C -0.077 0.450 -3.135; C 0.921 0.163 -2.014; H -0.560 1.422 -3.009; H 0.387 0.453 -4.127; H -0.877 -0.297 -3.167; H 1.425 -0.800 -2.189; H 1.719 0.918 -1.999; C -1.174 -2.732 -0.696; C -0.290 -2.166 0.416; H -1.453 -3.778 -0.529; H -2.114 -2.178 -0.797; H -0.676 -2.692 -1.669; H 0.658 -2.713 0.477; H -0.777 -2.279 1.394"}}, {"species": "NH3", "name": "ammonia", "formula": "H3N", "smiles": "N", "spin": "singlet"}, {"species": "ZrEt3(NH2)", "name": "amidotriethylzirconium", "formula": "C6H17NZr", "spin": "singlet", "starts_relaxed": {"by the learned potential": 32, "by DFT, until clearly higher": 3}, "in_PBE0-D3(BJ)": {"bonds_to_the_centre": [{"ligand": "Et", "count": 3, "distances_Å": {"Zr–C": 2.232}, "bond_order": 0.84, "relaxed_force_constant_N_per_m": 172, "ligand's_intrinsic_charge_e": -0.38}, {"ligand": "NH2", "count": 1, "distances_Å": {"Zr–N": 2.03}, "bond_order": 1.09, "relaxed_force_constant_N_per_m": 300, "ligand's_intrinsic_charge_e": -0.33}], "angles_degrees": {"C–Zr–C": [105, 107, 112], "C–Zr–N": [107, 110, 115]}, "centre's_charge_e": {"intrinsic": 1.47, "Bader": 2.25}, "dipole_moment_D": 1.02, "highest_filled_level_eV": -6.54, "orbital_gap_eV": 5.8, "zero_point_energy_kJ_per_mol": 558.5, "entropy_at_298_K_J_per_mol_K": 532, "strongest_harmonic_infrared_bands_[cm⁻¹,km/mol]": [[440, 103], [502, 182], [627, 137], [3016, 136], [3069, 110]], "atoms_Å": "Zr 0.000 0.000 0.000; C 2.227 0.117 -2.262; C 2.062 0.377 -0.767; H 2.031 -0.931 -2.508; H 1.536 0.720 -2.858; H 3.235 0.344 -2.626; H 2.296 1.427 -0.534; H 2.777 -0.224 -0.191; C -0.359 2.263 2.037; C -0.072 0.760 2.090; H -0.272 2.749 3.014; H -1.367 2.471 1.669; H 0.335 2.791 1.371; H -0.807 0.243 2.717; H 0.909 0.575 2.550; C -1.762 0.441 -2.632; C -1.335 1.160 -1.356; H -2.389 -0.426 -2.410; H -2.333 1.080 -3.314; H -0.900 0.075 -3.199; H -2.213 1.496 -0.785; H -0.776 2.077 -1.601; N -0.358 -1.989 -0.191; H -0.590 -2.452 -1.060; H -0.348 -2.685 0.543"}}, {"species": "C2H6", "name": "ethane", "formula": "C2H6", "smiles": "CC", "spin": "singlet"}], "run_times": ["search over shapes, conformers and spins, with the learned potential OrbMol-v2, 4 runs (4 to 29 atoms): 11 to 214 s each on 4 vCPUs (AMD EPYC, Intel Xeon).", "PBE0-D3(BJ) relaxations and vibrations, in the DFT code (29 atoms): 427 s on 16 vCPUs (AMD EPYC).", "single points in four functionals, with PBE0's charges and bond orders, in the DFT code, 2 runs (29 to 33 atoms): 146 to 218 s each on 16 vCPUs (AMD EPYC).", "PBE0-D3(BJ) relaxations and vibrations, in the DFT code, 2 runs (4 to 8 atoms): 7 to 12 s each on 4 vCPUs (AMD EPYC).", "single points in four functionals, with PBE0's charges and bond orders, in the DFT code, 2 runs (4 to 8 atoms): 15 to 19 s each on 4 vCPUs (AMD EPYC).", "PBE0-D3(BJ) relaxations and vibrations, in the DFT code (25 atoms): 594 s on 8 vCPUs (AMD EPYC).", "single points in four functionals, with PBE0's charges and bond orders, in the DFT code (25 atoms): 238 s on 8 vCPUs (AMD EPYC).", "PBE0 single points without and with spin–orbit coupling, in the DFT code, 3 runs (25 to 33 atoms): 19 to 39 s each on 8 vCPUs (AMD EPYC).", "CCSD(T) in a triple-zeta basis, and MP2 in a quadruple-zeta one, in the DFT code (29 atoms): 37 s on one H100.", "PBE0 single points without and with spin–orbit coupling, in the DFT code, 2 runs (4 to 8 atoms): 3 to 5 s each on 4 vCPUs (AMD EPYC).", "CCSD(T) in a triple-zeta basis, and MP2 in a quadruple-zeta one, in the DFT code, 2 runs (4 to 8 atoms): 3 to 8 s each on 4 vCPUs (AMD EPYC).", "CCSD(T) in a triple-zeta basis, and MP2 in a quadruple-zeta one, in the DFT code (25 atoms): 967 s on 32 vCPUs (Intel Xeon).", "search for the saddle point, with the learned potential OrbMol-v2 (33 atoms): 1,461 s on 4 vCPUs (AMD EPYC).", "PBE0-D3(BJ) saddle search and vibrations, in the DFT code (33 atoms): 244 s on 16 vCPUs (AMD EPYC).", "CCSD(T) in a triple-zeta basis, and MP2 in a quadruple-zeta one, in the DFT code (33 atoms): 60 s on one H200."]}